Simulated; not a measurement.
{"formula": "La2YP2", "space_group": "P4/mbm", "property": "magnetic ground state among collinear orders", "method": {"name": "r²SCAN+rVV10", "program": "dft", "known_error": "On metals with no moment on V to Ni or in an f shell in our tests, it told rightly whether a magnet has a net moment or is an antiferromagnet in 4 of 7, gave moments to 7 of 18 that have no magnetic order, and made weak magnets' moments several times too large. Its competing phases and elements may have used any of our builds. Put on one zero, their energies agreed within 0.13 meV per atom in nine of ten, but about one magnetic run in fifty ended in another state."}, "notes": ["The moments are spins alone, and a site's is that within a sphere whose radius is about 0.4 of its atom's shortest bond.", "The polarisation is averaged over about 0.1 eV."], "caution": "Some of these results are doubtful; see the notes after them.", "structure": {"cell": {"a": 7.87, "c": 4.112}, "sites": [["La", "4g", 0.1478, 0.6478, 0], ["Y", "2b", 0, 0, 0.5], ["P", "4h", 0.3381, 0.8381, 0.5]], "relaxed_in": "r²SCAN+rVV10", "starting_structure": "a calculated one from the Alexandria database"}, "values": {"magnetic_order": "ferromagnetic", "kind_of_order_is_decided_in_this_method": false, "net_moment_μB_per_formula_unit": 0.47, "magnetisation_T": 0.043, "site_moments_μB": {"La": 0.05, "Y": 0.08}, "spin_polarisation_at_fermi_level_percent": 25, "list_of_orders": [{"order": "parallel spins", "energy_meV_per_magnetic_atom": 0}, {"order": "no moments", "energy_meV_per_magnetic_atom": 1.0}]}, "ground_state": {"method": "r²SCAN+rVV10", "program": "dft", "energy_above_hull_meV_per_atom": 43}, "notes_on_the_results": {"notes": ["By their coarse meshes of k-points, the list's energies can be several meV off.", "The magnetic order is undecided, since the lowest states are too close to rank with confidence. One of them has no moments, and the values are for another. DFT often gives a metal weak moments that the real one lacks, so this one's may not be real.", "This is the lowest state found from six collinear starts. The list's distances and energies, per La or Y atom, are from rougher runs with fewer k-points, on the structure relaxed from parallel spins. With the full k-points, and relaxed only where that promised a gain, the best other state lies 2.1 meV per La or Y atom higher."]}}